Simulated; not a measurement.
{"formula": "BiHgI", "space_group": "C2/m", "property": "refractive index and optical absorption", "method": {"name": "r²SCAN with spin–orbit coupling, by independent particles, with the shift that would give HSE06's gap without the coupling, and without excitons, local fields or phonons", "program": "dft"}, "notes": ["Optical spectrum by independent particles, in the DFT code with r²SCAN and spin–orbit coupling, on the structure that r²SCAN+rVV10 relaxed, without excitons, local fields or phonons. Each transition is smeared by 0.1 eV, which limits how well an onset is placed.", "The remaining notes are on the crystal's structure and ground state.", "Without spin–orbit coupling, the gap in r²SCAN+rVV10 of a compound of Pb, Bi or Po can be far wider than the real one, as it is in PbTe and Bi₂Te₃.", "With spin–orbit coupling a gap in r²SCAN+rVV10 is usually too narrow, so it needn't be nearer the real one than the gap without."], "caution": "Some of these results are doubtful; see the notes after them.", "values": {"refractive_index_at_589_nm": null, "onset_of_direct_absorption_at_1_per_μm_eV": null}, "structure": {"cell": {"a": 14.064, "b": 4.317, "c": 8.028, "beta": 118.18}, "sites": [["Bi", "4i", 0.1659, 0, 0.46], ["Hg", "4i", 0.133, 0, 0.0895], ["I", "4i", 0.4001, 0, 0.1897]], "relaxed_in": "r²SCAN+rVV10", "starting_structure": "a calculated one from the Alexandria database"}, "ground_state": {"method": "r²SCAN+rVV10", "program": "dft", "energy_above_hull_meV_per_atom": 22, "magnetic_order": "none"}, "notes_on_the_results": {"notes": ["Since the unshifted direct gap with the coupling is so narrow, none of the figures in these notes is given as a value.", "Every transition is moved up by 0.23 eV, which without the coupling would make the least direct gap 0.92 eV, as in HSE06. The coupling narrows r²SCAN's least direct gap by 0.66 eV, to 0.02 eV, which the shift makes 0.25 eV. It narrows r²SCAN's band gap by 0.57 eV, and the same change turns the 0.82 eV in HSE06 into 0.24 eV.", "Averaged over polarisations, absorption reaches 1 per μm (10⁴ cm⁻¹) at 0.25 eV, which is 0.01 eV above the band gap of 0.24 eV, and 10 per μm at 0.25 eV. At 589 nm (2.10 eV) it is 27 per μm.", "All polarisations reach 1 per μm together, at 0.25 eV.", "Up to 7 eV, the mean ε₂, smoothed by 0.1 eV, has peaks of 7.3 at 1.2 eV and 11 at 3.8 eV.", "With the ions held, the mean permittivity is 120.06 in the static limit, for a long-wave index of 10.96 and a birefringence of 12.742. At 589 nm the mean refractive index is 3.70 (3.07 along b, 3.26 at 16° from a and 4.64 at 13° from c), with a birefringence of 1.571. That photon's energy lies above the direct gap, so the index there is the real part of a complex one, and can change fast with the wavelength. The mean index doesn't rise from 656 nm to 486, where it is 3.32 and 3.14, so it has no Abbe number.", "Sunlight (AM1.5G) offers 69.0 mA/cm² above the band gap of 0.24 eV, of which a film 500 nm thick on a mirror, with no reflection at its front, absorbs 69.0. With only the radiative loss of a perfect absorber with that gap, the film's efficiency would be 2.8%.", "Without the coupling, by the same functional and shift, absorption would reach 1 per μm at 1.09 eV, which is 0.27 eV above its band gap of 0.82 eV; the spread between polarisations would be 0.42 eV; at 589 nm the absorption would be 14 per μm and the index 3.92; the film's efficiency would be 22.4%.", "Local fields would lower the index and the absorption most for light polarised perpendicular to its chains. The shift exceeds the unshifted direct gap with the coupling, so the strength of the absorption near the edge is uncertain. With the coupling the unshifted direct gap is under 0.15 eV. In this sum one k-point at so narrow a gap stands for its whole cell of the mesh, or is missed, so the absorption near the edge and the permittivity can be out several times over.", "The remaining notes are on the crystal's structure and ground state.", "Spin–orbit coupling takes the ground state's density of states at the Fermi level from 0.00 to 0.02 per eV per atom."], "on_the_method": {"known_error": "Our tests don't cover a spectrum that fails its checks."}}, "run_times": {"this_property": ["r²SCAN single point, 2 runs (6 atoms): 7 s (48 k-points) and 15 s (200 k-points) on 4 vCPUs (Intel Xeon).", "r²SCAN single point with band energies (6 atoms, 108 k-points, bands at 178 k-points): 9 s on 16 vCPUs (Intel Xeon).", "r²SCAN single point with band energies (6 atoms, 108 k-points, bands at 44 k-points): 15 s on 4 vCPUs (Intel Xeon).", "HSE06 single point with band energies (6 atoms, 80 k-points, bands at 4 k-points): 28 s on 16 vCPUs (Intel Xeon).", "r²SCAN+SOC single point with band energies (6 atoms, 80 k-points, with a search for the band edges over many further k-points): 17 s on 16 vCPUs (Intel Xeon).", "r²SCAN+SOC ground state and band symmetries (6 atoms, 144 k-points): 60 s on 16 vCPUs (Intel Xeon).", "r²SCAN+SOC single point with independent-particle optics (6 atoms, 225 k-points, 1,800-point k-mesh for the optics, 178 bands): 7.7 min on 16 vCPUs (Intel Xeon).", "r²SCAN single point with independent-particle optics (6 atoms, 225 k-points, 1,800-point k-mesh for the optics, 89 bands): 70 s on 16 vCPUs (Intel Xeon).", "r²SCAN single point with independent-particle optics (6 atoms, 200 k-points, 100-point k-mesh for the optics, 89 bands, k·p interpolation between the k-points): 49 s on 4 vCPUs (Intel Xeon).", "Together these used 3.0 vCPU-hours."]}}